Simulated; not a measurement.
{"formula": "Nd4Ni3O8", "space_group": "I4/mmm", "property": "electronic permittivity and Born charges", "method": {"name": "HSE06 perturbation theory, with the ions held, on the structure from r²SCAN+U (U = 2.4 eV on Ni), in its magnetic order and averaged over that order's domains", "program": "our DFT code", "known_error": "In our tests of HSE06 on 15 magnetic insulators, beside four in which it gave no value or didn't finish, the electronic permittivity was typically 6% from the measured one, and no crystal's mean error was much over 10%, except in two compounds of Eu, whose values were 20 and 51% too high, but no tested crystal had 4f in the core."}, "notes": ["The structure's stability wasn't tested in HSE06.", "The remaining notes are on the crystal's structure and ground state.", "Nd is calculated as trivalent, with its 4f electrons held in the core, so their moment and levels are left out. Its PAW file is pslibrary's, regenerated with an added f projector that was set by agreement with VASP.", "In our tests on oxides, the gap in r²SCAN with a U missed measured ones by 0.5 eV on average, and was about as often too wide as too narrow.", "r²SCAN+U can choose the wrong magnetic order, or give one to a crystal that really has none."], "caution": "Some of these results are doubtful; see the notes after them.", "values": {"electronic_permittivity": null, "refractive_index": null, "principal_refractive_indices": null, "birefringence": null, "reflectance_below_the_gap": null, "electronic_polarisability_Å3_per_formula_unit": null, "electronic_permittivity_tensor": null, "born_charges_e": null}, "structure": {"cell": {"a": 3.981, "c": 25.025}, "sites": [["Nd", "4e", 0, 0, 0.2987], ["Nd", "4e", 0, 0, 0.4337], ["Ni", "2a", 0, 0, 0], ["Ni", "4e", 0, 0, 0.1192], ["O", "4c", 0, 0.5, 0], ["O", "4d", 0, 0.5, 0.25], ["O", "8g", 0, 0.5, 0.1255]], "relaxed_in": "r²SCAN+U (U = 2.4 eV on Ni)", "starting_structure": "a measured one from the Crystallography Open Database"}, "ground_state": {"method": "r²SCAN+U", "program": "our DFT code", "energy_above_hull_meV_per_atom": 134, "magnetic_order_without_4f_moments": "antiferromagnetic"}, "notes_on_the_results": {"notes": ["The numbers that follow are only as calculated, and are too unsure to count as results. The response to a field didn't converge with the k-points of our usual mesh, and a run on a finer one gave no result.", "Electronic permittivity ε∞, with the ions held: 5.28 in the plane of a and b and 6.98 along c, with a mean of 5.84. Well below the gap and above the vibrations, the mean gives a refractive index of 2.417, and the birefringence is 0.345, with the higher index for a field along c.", "Born charges in e, as means over directions, with their range over an element's sites: Nd +3.47 to +4.88, Ni +0.84 to +1.50, O −3.15 to −2.15.", "Where the gap without exact exchange is narrow or closed, as it is here, HSE06's electronic permittivity can be far off.", "The remaining notes are on the crystal's structure and ground state.", "The lowest calculated mixture of competing phases rests on the fitted energy of Ni, with which that metal's compounds are usually off by 0.1 eV for each of its atoms, and seldom by over 0.3. Alloys and other metal-rich compounds of Ni are left out in r²SCAN+U, and one of them might lower the mixture."]}, "run_times": {"this_property": ["Our DFT code, HSE06 single point (30 atoms, 20 k-points, spin-polarised): 15 min on 16 vCPUs (AMD EPYC).", "Our DFT code, HSE06 DFPT permittivity and Born charges with their ground state (30 atoms, 20 k-points, spin-polarised): 82 min on 32 vCPUs (AMD EPYC).", "Our DFT code, PBEsol+U single point, 4 runs (30 atoms, 32 k-points, spin-polarised): 49 s to 3.0 min each on 4 vCPUs (AMD EPYC), summing to 7.8 min.", "Our DFT code, PBEsol+U single point (30 atoms, 100 k-points, spin-polarised): 31 s on 16 vCPUs (AMD EPYC).", "Our DFT code, PBEsol+U search for the lowest filling of the orbitals (30 atoms, 9 k-points, spin-polarised, light settings): 2.8 min on 4 vCPUs (AMD EPYC).", "Our DFT code, PBEsol+U single point with band energies, 3 runs (30 atoms, 100 k-points, spin-polarised): from 29 s (bands at 10 k-points) to 58 s (bands at 78 k-points) on 16 vCPUs (AMD EPYC), summing to 2.0 min.", "Our DFT code, HSE06 DFPT permittivity and Born charges with their ground state, out of memory (30 atoms, 100 k-points, spin-polarised): 4.5 h on 32 vCPUs (AMD EPYC).", "Together these used 192 vCPU-hours."]}}